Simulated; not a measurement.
{"subject": "Segregation of C to the coincidence interface of Ir(111) with Si-terminated 3C-SiC(111)", "series": ["Guests at the coincidence interface of Ir(111) with Si-terminated 3C-SiC(111), in which the guest changes", "C at the interfaces of Ir (fcc), in which the other material or the faces that meet changes"], "method": "Plane-wave PAW r²SCAN, at a cutoff of 570 eV, with no spin–orbit coupling, zero-point energy or entropy. The periodic cell has 144 sites and one guest for every 0.77 nm² of the interface, 9.4 Å from its images. Its size is fixed, and its second interface, whose atoms are held, is 13.2 Å away across the Ir. The learned potential PET-MAD proposed forms at the interface from 49 starts. r²SCAN relaxed 7 of those forms, mostly the likeliest to be lowest. The perfect crystal, in a cell of 108 sites, was searched likewise. The starts had the guest both on sites and in holes, and an atom that it replaces goes to the perfect crystal. A guest beside a vacancy wasn't tried, and a large one may lie lower there. Nor was it tried on the sites of the SiC or inside that, where it may lie lower. Relaxations ran to 0.015 eV/Å, looser than the program's default, on 6 k-points with a Gaussian smearing of 0.25 eV. Each energy is a single point on 31 k-points, at a smearing of 0.15 eV, with a search for lower electronic states, extrapolated to no smearing. In those the program solves a few k-points and interpolates to the rest, which isn't its default, and the search's trials take a coarser mesh. The other cells' meshes are about as dense. The other methods are such single points on r²SCAN's lowest structures, scaled to their own volume of Ir: PBEsol (390 eV, lengths × 0.9959) and RPBE (390 eV, lengths × 1.011). Neighbours are an element's atoms up to 1.25 times as far as its nearest. A segregation energy is a form's energy less that of the guest's lowest form in the perfect crystal, so a negative one means that the interface binds it. Whether the guest would dissolve or precipitate isn't tested.", "known_errors": "In our tests on 6 cases at interfaces, twice the area moved the lowest segregation energy by 0.04 eV on average (8% of the mean size, and at most 0.11 eV), and the change in the work of separation by 0.07 eV on average (8% of the mean size, and at most 0.18 eV). Harder searches on other potentials found a form over 0.05 eV lower, in the bulk or at the interface, in none of 20 random cases, and on the faces in 4 of 20. None of those tests had a compound wire or SiO2. ", "lab_check": "Too few measurements could be compared to pass or fail our segregation energies at interfaces. Against the only one, a loosely measured enthalpy at Al's interface with Al₂O₃, r²SCAN bound the guest too weakly, by 57% of the measured size.", "clean_interface": {"method": "r²SCAN", "surface_cells_of_wire_and_partner": [4, 3], "angle_between_their_shortest_lattice_vectors_deg": 30.0, "wire_strain_percent": 0, "partner_principal_strains_percent": [1.9, 1.9], "wire_thickness_A": 13.2, "partner_thickness_A": 10.3, "wire_atoms_in_a_full_layer": 12, "wire_atoms_added_at_the_interface": 0, "wires_outer_layers": [{"atoms": 12, "spacing_from_the_partners_first_layer_A": 2.29}], "pairs_across_the_interface": {"Ir-C": {"shortest_A": 2.82}, "Ir-Si": {"shortest_A": 2.41, "within_3.02_A": {"pairs_per_nm2": 23.4, "mean_A": 2.69}}}, "work_of_separation_J_m2": 4.42, "work_of_parting_one_layer_within_the_wire_J_m2": 4.22, "found_by": "learned potentials' searches over translations and the number of the wire's atoms, with the lowest forms relaxed in r²SCAN. The orientation and termination were chosen, and the interface was kept sharp."}, "in_the_perfect_crystal": [{"form": "interstitial", "r²SCAN": {"nearest_site_of_the_clean_cell_A": 1.92, "guest_to_neighbours_A": {"Ir": [2.03, 2.03, 2.03, 2.03, 2.03, 2.03]}, "guest_Voronoi_volume_A3": 8.4, "largest_move_of_the_host_A": 0.11, "guest_Bader_charge_e": -0.67}}, {"form": "off its site, with one Ir site left empty 1.9 Å away", "r²SCAN": {"site_without_the_guest": {"neighbours": "12 Ir at a mean 2.72 Å", "Voronoi_volume_A3": 14.2}, "guest_off_that_site_A": 1.86, "guest_to_neighbours_A": {"Ir": [1.99, 1.99, 1.99, 1.99, 2.05]}, "guest_Voronoi_volume_A3": 11.3, "largest_move_of_the_host_A": 0.08, "guest_Bader_charge_e": -0.59, "above_the_lowest_eV": 0.56}}], "at_the_interface": [{"form": "interstitial, 0.3 Å from the plane", "such_places_per_nm2": 11.72, "r²SCAN": {"nearest_site_of_the_clean_cell_A": 1.6, "guest_to_neighbours_A": {"Si": [1.82], "Ir": [1.91, 1.95, 1.98]}, "guest_Voronoi_volume_A3": 10.2, "largest_move_of_the_host_A": 0.35, "guest_Bader_charge_e": -1.07, "segregation_energy_eV": -0.9}}, {"form": "interstitial, 2.4 Å from the plane", "such_places_per_nm2": 3.91, "r²SCAN": {"nearest_site_of_the_clean_cell_A": 1.19, "guest_to_neighbours_A": {"Ir": [1.88, 1.95, 1.95, 1.95]}, "guest_Voronoi_volume_A3": 10.2, "largest_move_of_the_host_A": 0.69, "guest_Bader_charge_e": -0.48, "segregation_energy_eV": -0.89}}, {"form": "interstitial, 2.1 Å from the plane", "such_places_per_nm2": 3.91, "r²SCAN": {"nearest_site_of_the_clean_cell_A": 1.87, "guest_to_neighbours_A": {"Ir": [2.01, 2.02, 2.02, 2.07, 2.08, 2.08]}, "guest_Voronoi_volume_A3": 8.6, "largest_move_of_the_host_A": 0.17, "guest_Bader_charge_e": -0.66, "segregation_energy_eV": -0.8}}, {"form": "interstitial, 0.2 Å from the plane", "such_places_per_nm2": 11.72, "r²SCAN": {"nearest_site_of_the_clean_cell_A": 1.57, "guest_to_neighbours_A": {"Si": [1.81], "Ir": [1.91, 1.95, 1.97]}, "guest_Voronoi_volume_A3": 10.1, "largest_move_of_the_host_A": 0.37, "guest_Bader_charge_e": -1.09, "segregation_energy_eV": -0.57}}, {"form": "interstitial, 1.8 Å from the plane", "such_places_per_nm2": 3.91, "r²SCAN": {"nearest_site_of_the_clean_cell_A": 1.61, "guest_to_neighbours_A": {"Ir": [1.87, 1.91, 1.91, 1.92]}, "guest_Voronoi_volume_A3": 10.3, "largest_move_of_the_host_A": 0.28, "guest_Bader_charge_e": -0.49, "segregation_energy_eV": -0.55}}, {"form": "interstitial, 0.8 Å from the plane, towards the SiC", "such_places_per_nm2": 11.72, "r²SCAN": {"nearest_site_of_the_clean_cell_A": 1.03, "guest_to_neighbours_A": {"C": [1.39], "Si": [1.79]}, "guest_Voronoi_volume_A3": 10.0, "largest_move_of_the_host_A": 0.43, "guest_Bader_charge_e": -0.91, "segregation_energy_eV": -0.32}}], "lowest_form": {"segregation_energy_eV": {"r²SCAN": -0.9, "RPBE": -0.75}, "agreement": "The methods agree on the sign. In r²SCAN and RPBE the interface binds the guest. They span 0.15 eV, or 17% of the largest."}, "cohesion": {"method": "The cell is parted between its two materials by 13 Å of vacuum, with a dipole correction, and relaxed. The change in the work of separation is the guest's energy on the faces less that in its lowest form at the interface (Rice and Wang's measure), so a positive one strengthens it and a negative one embrittles it. This is ideal brittle parting, with no plasticity, and it matters only as far as the guest gathers there. r²SCAN relaxed 3 of the potential's forms on the faces. The two materials stay joined at the cell's second interface.", "lab_check": "This sort missed its lab check, of the sign of a guest's effect on adhesion. With the guest in the lowest form that counted on either face, r²SCAN (in some cases r²SCAN+rVV10) had the right sign in 12 of 13 cases where it lowers a measured adhesion, and in 6 of 11 where it raises one (3 of 11 before we found values on oxides' faces unsound, and stopped counting them). With the guest kept on the wire's face those were 9 of 13 and 9 of 11. Most of the measurements are loose, and a bare face can be far more reactive than a real one.", "doubts": ["Some of these results are doubtful; see the notes after them."], "with_the_guest_on_the_face_of_the_wire": {"form": "added, 1.1 Å beyond the outermost plane of the face of Ir", "r²SCAN": {"guest_to_neighbours_A": {"Ir": [1.93, 1.93, 1.93]}, "largest_move_of_the_host_A": 0.11, "guest_Bader_charge_e": -0.49, "change_in_work_function_eV": 0.04, "segregation_energy_eV": -2.4}, "change_in_work_of_separation_eV_per_guest": {"r²SCAN": -1.5, "RPBE": -1.42}, "at_this_coverage": {"r²SCAN": {"J_m2": -0.31, "percent_of_the_clean_work": -7.1}}, "agreement": "The methods agree on the sign. In r²SCAN and RPBE it lowers the work of separation of the interface. They span 0.08 eV, or 5% of the largest."}, "with_the_guest_on_the_face_of_the_other_material": {"form": "added, 0.8 Å beyond the outermost plane of the face of SiC", "r²SCAN": {"guest_to_neighbours_A": {"C": [1.67], "Si": [1.94, 1.94, 1.94]}, "largest_move_of_the_host_A": 0.28, "guest_Bader_charge_e": -1.68, "change_in_work_function_eV": -1.14, "segregation_energy_eV": -1.82}, "change_in_work_of_separation_eV_per_guest": {"r²SCAN": -0.92, "RPBE": -1.02}, "at_this_coverage": {"r²SCAN": {"J_m2": -0.19, "percent_of_the_clean_work": -4.3}}, "agreement": "The methods agree on the sign. In r²SCAN and RPBE it lowers the work of this parting, which isn't the easiest. They span 0.10 eV, or 10% of the largest."}, "notes_on_the_results": {"doubts": ["In r²SCAN, PBEsol and RPBE, on the faces, the cell without the guest is magnetic, and the guest can change its moments.", "The clean Ir parts more easily within itself, so this isn't where the joint would break, and its own atoms may also gain by staying on the other face."]}}, "structure": {"about": "The lowest form at the interface, relaxed in r²SCAN, in Å, from the guest outwards. The interface is normal to z.", "cell": [[8.156, 4.709, 0.0], [-8.156, 4.709, 0.0], [0.0, 0.0, 23.485]], "atoms": "C 0.00 0.00 0.00; Si 0.26 -0.54 1.72; Ir 1.40 -0.74 -1.07; Ir -1.51 -0.72 -1.00; Ir -0.06 1.79 -0.86; C 1.23 1.00 2.20; C -1.59 -0.60 2.13; Si 0.27 2.49 1.45; Si -2.47 1.03 1.47; Ir -0.09 0.12 -3.17; Ir -0.05 -3.08 -0.90; C 1.19 -2.14 2.13; Ir 2.69 1.65 -0.87; Ir -2.79 1.64 -0.87; Si 2.99 1.04 1.44; Si -2.46 -2.22 1.46; C -1.51 2.54 2.14; Si 0.26 -3.66 1.41; Si 2.97 -2.23 1.43; Ir 2.67 -2.98 -0.85; Ir 1.27 -2.26 -3.17; Ir -1.43 -2.24 -3.14; Ir 2.66 0.14 -3.16; Ir -2.77 -2.97 -0.86; Ir 1.29 2.48 -3.10; Ir 4.02 -0.67 -0.92; Ir -2.81 0.14 -3.14; Ir -1.44 2.48 -3.11; Si 1.23 0.99 4.04; Ir -4.20 -0.66 -0.86; Si -1.55 -0.61 4.02; C 3.93 -0.60 1.96; C -1.51 -3.74 2.13; Si 1.21 -2.17 4.00; C -0.60 0.96 4.62; C -4.25 0.98 2.14; Si -1.50 2.53 4.00; C 2.13 -0.60 4.60; C -0.61 -2.17 4.61; C -4.23 -2.17 2.15; Si -5.06 -0.60 1.42; Ir -0.09 -1.45 -5.35; Ir 4.00 -2.23 -3.12; Ir 1.28 0.93 -5.32; Ir -0.08 -4.60 -3.13; Si 3.94 -0.61 3.93; Ir -1.44 0.92 -5.34; Ir -4.15 -2.23 -3.13; Si -1.50 -3.75 3.99; C 2.12 2.55 4.61; C -3.34 -0.60 4.63; Si -4.23 0.97 4.00; Si 5.82 -0.60 1.41; Ir 2.62 -1.43 -5.35; C -0.59 4.10 4.59; Ir 5.36 0.13 -3.11; C -3.32 2.54 4.59; Ir -2.82 -1.43 -5.34; Si -4.23 -2.17 4.01; Ir -0.10 3.27 -5.33; Ir -5.52 0.12 -3.11; Si -0.59 0.95 6.49; Ir 1.28 -3.80 -5.35; Ir -1.45 -3.80 -5.31; Ir 4.00 0.92 -5.34; C 4.84 0.95 4.59; Ir 6.67 -0.66 -0.87; Ir -4.17 0.92 -5.31; Si 2.14 -0.62 6.48; Si -0.59 -2.19 6.48; Ir -6.85 -0.66 -0.92; C 0.32 -0.63 7.09; C -6.94 -0.59 1.96; Si 2.13 2.54 6.49; Si -3.31 -0.61 6.50; C 0.32 2.53 7.09; C -2.39 0.95 7.09; C -6.04 0.96 4.59; Si -0.58 4.09 6.47; Ir 1.26 -0.65 -7.56; Ir -1.46 -0.65 -7.52; Ir 5.34 -1.44 -5.34; Si -3.31 2.53 6.48; Ir -0.10 1.71 -7.55; C 3.05 0.95 7.09; C -2.41 -2.18 7.09; Ir -5.53 -1.44 -5.33; Si -6.94 -0.60 3.93; C 3.03 -2.18 7.09; C 0.33 -3.76 7.09; Ir -0.10 -3.00 -7.56; Si 4.85 0.95 6.47; Ir 2.62 1.71 -7.55; Ir -2.82 1.71 -7.56; Ir 3.98 -0.65 -7.53; Ir 2.62 -3.00 -7.55; Ir -2.82 -3.00 -7.56; Ir -4.18 -0.65 -7.56; C -5.13 -0.62 7.10; Si -6.03 0.95 6.48; Si 0.34 -0.62 8.98; C 5.76 -0.63 7.08; Si 0.34 2.50 8.98; Si -2.40 0.94 8.98; Si 3.04 0.94 8.98; Si -2.38 -2.21 8.98; C 1.24 0.94 9.50; Ir -0.11 0.14 -9.74; Si 3.06 -2.21 8.98; Si 0.32 -3.77 8.98; C -1.48 -0.63 9.61; C 1.24 -2.20 9.58; C -1.48 2.51 9.58; Ir 2.62 0.14 -9.74; Ir -1.47 -2.19 -9.74; Ir 6.70 -0.65 -7.55; Ir 1.25 -2.21 -9.80; Ir 1.25 2.51 -9.74; Ir -2.82 0.14 -9.74; Ir -1.47 2.50 -9.80; Ir -6.90 -0.65 -7.53; C -1.48 -3.77 9.50; Si -5.10 -0.62 8.98; C 3.96 -0.63 9.61; C -4.20 0.94 9.50; C -4.20 -2.20 9.58; Si 5.78 -0.62 8.98; Ir 3.96 -2.20 -9.74; Ir -0.10 -4.57 -9.74; Ir -4.19 -2.21 -9.80; Ir 5.32 0.14 -9.74; Ir -5.55 0.14 -9.74; Ir -0.10 -1.41 11.54; Ir -1.49 0.95 11.54; Ir 1.24 0.94 11.58; C -6.92 -0.63 9.61; Ir 2.60 -1.43 11.54; Ir -2.84 -1.43 11.54; Ir -0.12 3.28 11.54; Ir 1.23 -3.76 11.54; Ir 3.95 0.95 11.54; Ir -1.48 -3.77 11.58; Ir -4.20 0.94 11.58; Ir 5.34 -1.41 11.54; Ir -5.54 -1.41 11.54"}, "notes_on_the_results": {"doubts": ["In PBEsol, at the interface, there's no value. Another form or spin state lies over 0.05 eV below r²SCAN's lowest there, in that method."]}, "run_times": ["relaxations with the learned potential PET-MAD, which propose the guest's sites, 3 runs (108 to 144 atoms): 80 to 280 s each on 16 vCPUs (AMD EPYC).", "r²SCAN relaxation, 13 runs (108 to 145 atoms): 135 to 632 s each on 8 vCPUs (AMD EPYC, Intel Xeon).", "r²SCAN single point, with a search for lower electronic states, in the DFT code, 7 runs (108 to 145 atoms): 302 to 1,025 s each on 16 vCPUs (AMD EPYC, Intel Xeon).", "r²SCAN single point, with a search for lower electronic states, in the DFT code, 6 runs (108 to 145 atoms): 42 to 133 s each on one H200.", "PBEsol stresses of the perfect crystal, for its lattice, in the DFT code (1 atoms): 5 s on 16 vCPUs (AMD EPYC).", "PBEsol single point, with a search for lower electronic states, in the DFT code (109 atoms): 22 s on one H100.", "PBEsol single point, with a search for lower electronic states, in the DFT code, 6 runs (108 to 145 atoms): 19 to 70 s each on one H200.", "RPBE stresses of the perfect crystal, for its lattice, in the DFT code (1 atoms): 5 s on 16 vCPUs (AMD EPYC).", "RPBE single point, with a search for lower electronic states, in the DFT code, 7 runs (108 to 145 atoms): 21 to 59 s each on one H200.", "r²SCAN relaxation (144 atoms): 884 s on 16 vCPUs (AMD EPYC).", "r²SCAN relaxation, 4 runs (144 to 145 atoms): 29 to 36 s each on one H200."]}